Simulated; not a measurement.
{"formula": "YAuZn4", "space_group": "Cmcm", "property": "plasma frequency and Fermi velocity", "method": {"name": "r²SCAN", "program": "The DFT code and BoltzTraP2 26.3.1", "known_error": "In our tests on 28 metals, its plasma frequencies missed the measured ones by 13% in the median and were mostly too high, most of all in the magnets Fe and FeSn, at 1.7 and 2.6 times the measured."}, "notes": ["BoltzTraP2 interpolated the bands from 2978 irreducible k-points. The sums over the Fermi surface are at 300 K, without spin–orbit coupling. The plasma frequency is Drude's, unscreened. All electrons are taken to have one mean free path λ, which isn't calculated. Correlations that make electrons heavier are left out."], "values": {"plasma_frequency_eV": 4.97, "rms_fermi_velocity_1e5_m_per_s": 5.93, "resistivity_times_mean_free_path_1e-16_ohm_m2": 12.7, "lowest_plasma_frequency_eV": 4.12, "highest_plasma_frequency_eV": 6.14, "resistivity_times_mean_free_path_along_best_axis_1e-16_ohm_m2": 8.72, "resistivity_times_mean_free_path_along_worst_axis_1e-16_ohm_m2": 16.9}, "structure": {"cell": {"a": 4.071, "b": 15.835, "c": 6.628}, "sites": [["Y", "4c", 0, 0.381, 0.25], ["Au", "4c", 0, 0.7361, 0.25], ["Zn", "4a", 0, 0, 0], ["Zn", "4c", 0, 0.5699, 0.25], ["Zn", "8f", 0, 0.1639, 0.0596]], "relaxed_in": "r²SCAN", "starting_structure": "a calculated one from the Alexandria database"}, "ground_state": {"method": "r²SCAN", "program": "dft", "energy_above_hull_meV_per_atom": 92, "magnetic_order": "none"}, "notes_on_the_results": {"notes": ["The plasma frequency is 6.14 eV along a, 4.41 along b and 4.12 along c, with a root mean square of 4.97. On their own k-mesh, these sums have 0.48 states per eV and atom at the Fermi level.", "The resistivity times λ is 8.72 × 10⁻¹⁶ Ω m² along a, 15.8 along b and 16.9 along c, with a harmonic mean of 12.7."]}, "run_times": {"this_property": ["r²SCAN single point with band energies, 12 runs (12 atoms, 240 k-points): from 10 s (bands at 561 k-points) to 46 s (bands at 436 k-points) on 16 vCPUs, summing to 4.7 min.", "BoltzTraP2, band interpolation and Boltzmann transport, 5 runs (12 atoms, 8 bands): from 5 s (80 irreducible k-points) to 1.9 min (2,978 irreducible k-points) on 4 vCPUs (AMD EPYC), summing to 2.7 min.", "Together these used 86 vCPU-minutes."]}}